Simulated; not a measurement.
{"formula": "Y2AgAl3", "space_group": "Fmmm", "property": "optical response and colour of a metal", "method": {"name": "r²SCAN", "program": "dft", "known_error": "In our tests on 21 metals, its reflectance near 633 nm missed the measured one by 4 percentage points in the median, but by 19 to 28 in copper, TiN and AuAl₂, and in an earlier test by 38 in VN."}, "notes": ["The spectrum is that of independent particles, without local fields or spin–orbit coupling. The free electrons' damping isn't calculated, but taken as 0.1 eV. The transitions between bands are smeared by 0.1 eV, and their lifetimes, which would smooth peaks and dips, are left out.", "A reflectance is a flat surface's at normal incidence, and the colour is that of its mirror reflection in daylight. They and ε are means over polarisations. The film is free-standing and has that mean ε, and the sunlight is AM1.5G. The sphere is far smaller than the wavelength, and a value for a range is a mean over photon energy. The dip is the lowest clear local minimum from 390 to 750 nm, and its place is only rough.", "The lowest plasmon is taken as the first energy at which ε₁ rises through zero with an ε₂ under 2, or under 5 if that zero is sharp. The strongest peak of energy loss can lie far higher. Over 8 eV ε₁ often grazes zero, so the plasmon can be many eV wide, and another zero could have counted. Its energy hasn't been tested against measurement."], "caution": "The crystal's structure or ground state is in some doubt; see the notes after the results.", "values": {"unscreened_plasma_energy_of_free_electrons_eV": 3.78, "least_unscreened_plasma_energy_over_polarisations_eV": 3.56, "polarisation_of_plasmon_and_onset": "along a", "lowest_plasmon_eV": 13.39, "interband_onset_eV": null, "reflectance_percent": {"450 nm": 42, "550 nm": 42, "633 nm": 49, "650 nm": 51}, "permittivity_at_633_nm": {"ε1": -2.6, "ε2": 12}, "dip_in_reflectance": {"wavelength_nm": 500, "reflectance_percent": 39}, "interband_ε2": {"0.5 eV": 61, "0.75 eV": 21, "1 eV": 22, "1.25 eV": 25, "1.5 eV": 21, "2 eV": 11, "3 eV": 13, "5 eV": 7.2}, "plasmonic_quality_−ε1/ε2_at_633_nm": 0.22, "colour_CIELAB": {"L*": 72, "a*": 6, "b*": 1, "C*": 7}, "sunlight_absorbed_by_an_opaque_piece_percent": 45, "daylight_through_a_10_nm_film_percent": 39, "width_of_hyperbolic_range_eV": 0.0, "absorption_of_a_small_sphere_in_water_um2_per_um3": {"400 to 700 nm": 18, "700 to 1350 nm": 6.6}, "mean_interband_ε2_from_800_to_2500_nm": 26}, "structure": {"cell": {"a": 7.22, "b": 9.078, "c": 15.769}, "sites": [["Y", "8f", 0.25, 0.25, 0.25], ["Y", "8g", 0.2475, 0, 0], ["Ag", "8i", 0, 0, 0.168], ["Al", "8i", 0, 0, 0.3343], ["Al", "16m", 0, 0.2497, 0.0833]], "relaxed_in": "r²SCAN", "starting_structure": "a calculated one from the Alexandria database"}, "ground_state": {"method": "r²SCAN", "program": "dft", "energy_above_hull_meV_per_atom": 30, "magnetic_order": "none"}, "notes_on_the_results": {"notes": ["The free electrons' plasma energy is 3.78 eV (4.2 along a, 3.6 along b and 3.6 along c). The plasmon is given for light polarised along a, where the crystal conducts best. That polarisation's ε₁ first rises through zero at 2.44 eV, but with an ε₂ of 9.9 that is too damped to count as a plasmon. The lowest zero that is sharp, or has little loss, is the plasmon at 13.39 eV.", "Up to 8 eV, the mean ε₂ of the transitions between bands has local peaks of 25 at 1.2 eV and 13 at 3.7 eV. For light polarised along a, the ε₂ of the transitions between bands is already over 1 at 0.3 eV, the lowest energy that is looked at, so no onset is given. A clear window, in which it stays under 1 just above the plasmon, is looked for only where the plasmon lies under 5 eV.", "At 633 nm, by axis, ε is −6.5 + 14i along a, −0.98 + 10i along b and −0.20 + 11i along c. Depending on the polarisation, it reflects 59% along a, 45% along b and 43% along c, a contrast of 16 points.", "The absorption of a small sphere of it in water has no strong, clear peak between 0.5 and 5 eV, but rises to 75 μm² per μm³ by 5 eV. The sphere's plasmon needs ε₁ near −3.5 and a small ε₂.", "From 2.75 eV to 3.86 eV, ε₁ is negative for one polarisation and positive for another, and that is the widest of several such stretches. But to count as hyperbolic it has to be larger in size than ε₂ in both, and no such range is 0.05 eV wide. Within that stretch it comes nearest at 3.53 eV, where ε is −2.3 + 11i along a, 2.9 + 14i along b and 1.8 + 15i along c.", "The remaining notes are on the crystal's structure and ground state.", "Another structure of this formula, one from Alexandria in space group Cm, lies 9 meV per atom below the crystal."]}, "run_times": {"this_property": ["r²SCAN single point with independent-particle optics (12 atoms, 256 k-points, 146 bands, k·p interpolation between the k-points): 2.0 min on 4 vCPUs (AMD EPYC)."]}}